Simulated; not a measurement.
{"formula": "Ta4Ru5Sn", "space_group": "P4/mmm", "property": "plasma frequency and Fermi velocity", "method": {"name": "r²SCAN", "program": "The DFT code and BoltzTraP2 26.3.1", "known_error": "In our tests on 28 metals, its plasma frequencies missed the measured ones by 13% in the median and were mostly too high, most of all in the magnets Fe and FeSn, at 1.7 and 2.6 times the measured."}, "notes": ["BoltzTraP2 interpolated the bands from 814 irreducible k-points. The sums over the Fermi surface are at 300 K, without spin–orbit coupling. The plasma frequency is Drude's, unscreened. All electrons are taken to have one mean free path λ, which isn't calculated. Correlations that make electrons heavier are left out.", "These are the figures of the magnetic order that is given, and can change much with that order.", "The remaining notes are on the crystal's structure and ground state.", "The magnetic orders were compared without spin–orbit coupling, which is strong on Ru, and can change which is lowest."], "caution": "The crystal's structure or ground state is in some doubt; see the notes after the results.", "values": {"plasma_frequency_eV": 4.07, "rms_fermi_velocity_1e5_m_per_s": 3.61, "resistivity_times_mean_free_path_1e-16_ohm_m2": 11.7, "lowest_plasma_frequency_eV": 1.63, "highest_plasma_frequency_eV": 4.85, "resistivity_times_mean_free_path_along_best_axis_1e-16_ohm_m2": 8.42, "resistivity_times_mean_free_path_along_worst_axis_1e-16_ohm_m2": 54.8, "spin_polarisation_of_current_percent": 31}, "structure": {"cell": {"a": 3.212, "c": 15.42}, "sites": [["Ta", "2g", 0, 0, 0.0995], ["Ta", "2g", 0, 0, 0.298], ["Ru", "1c", 0.5, 0.5, 0], ["Ru", "2h", 0.5, 0.5, 0.1989], ["Ru", "2h", 0.5, 0.5, 0.3959], ["Sn", "1b", 0, 0, 0.5]], "relaxed_in": "r²SCAN", "starting_structure": "a calculated one from the Alexandria database"}, "ground_state": {"method": "r²SCAN", "program": "dft", "energy_above_hull_meV_per_atom": 105, "magnetic_order": "ferromagnetic", "kind_of_order_is_decided_in_this_method": false}, "notes_on_the_results": {"notes": ["The plasma frequency is 4.85 eV in the ab plane and 1.63 along c, with a root mean square of 4.07.", "The resistivity times λ is 8.42 × 10⁻¹⁶ Ω m² in the ab plane and 54.8 along c, with a harmonic mean of 11.7.", "The mean plasma frequency is 3.29 eV for the majority spin and 2.39 eV for the minority spin, which add in squares. In these sums the two spins have 0.61 and 0.16 states per eV and atom, with root-mean-square velocities of 3.28 and 4.67 × 10⁵ m/s. With one relaxation time, the current's spin polarisation is 31%, in favour of the majority spin.", "The remaining notes are on the crystal's structure and ground state.", "The magnetic order is undecided, since the lowest states are too close to rank with confidence. DFT often gives a metal weak moments that the real one lacks, so this one's may not be real."]}, "run_times": {"this_property": ["r²SCAN single point with band energies, 8 runs (10 atoms, 576 k-points, spin-polarised): from 18 s (bands at 330 k-points) to 65 s (bands at 407 k-points) on 16 vCPUs, summing to 5.0 min.", "BoltzTraP2, band interpolation and Boltzmann transport, 4 runs (10 atoms): from 6 s (19 bands, 63 irreducible k-points) to 12 s (21 bands, 814 irreducible k-points) on 4 vCPUs (AMD EPYC), summing to 35 s.", "Together these used 82 vCPU-minutes."]}}